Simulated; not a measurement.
{"formula": "LaPdAuSn2", "space_group": "P2_1/m", "property": "optical response and colour of a metal", "method": {"name": "r²SCAN", "program": "dft", "known_error": "In our tests on 21 metals, its reflectance near 633 nm missed the measured one by 4 percentage points in the median, but by 19 to 28 in copper, TiN and AuAl₂, and in an earlier test by 38 in VN."}, "notes": ["The spectrum is that of independent particles, without local fields or spin–orbit coupling. The free electrons' damping isn't calculated, but taken as 0.1 eV. The transitions between bands are smeared by 0.1 eV, and their lifetimes, which would smooth peaks and dips, are left out.", "A reflectance is a flat surface's at normal incidence, and the colour is that of its mirror reflection in daylight. They and ε are means over polarisations. The film is free-standing and has that mean ε, and the sunlight is AM1.5G. The sphere is far smaller than the wavelength, and a value for a range is a mean over photon energy.", "r²SCAN puts the filled d bands of Au too high, so any transitions from them begin too low, in a true metal by some tenths of an eV. r²SCAN misplaces the f levels of La, so the transitions from or to them are unreliable.", "The lowest plasmon is taken as the first energy at which ε₁ rises through zero with an ε₂ under 2, or under 5 if that zero is sharp. The strongest peak of energy loss can lie far higher. Over 8 eV ε₁ often grazes zero, so the plasmon can be many eV wide, and another zero could have counted. Its energy hasn't been tested against measurement."], "values": {"unscreened_plasma_energy_of_free_electrons_eV": 4.92, "least_unscreened_plasma_energy_over_polarisations_eV": 4.02, "polarisation_of_plasmon_and_onset": "in the direction in which the crystal conducts best", "lowest_plasmon_eV": 11.78, "interband_onset_eV": null, "reflectance_percent": {"450 nm": 45, "550 nm": 51, "633 nm": 53, "650 nm": 53}, "permittivity_at_633_nm": {"ε1": -2.3, "ε2": 18}, "interband_ε2": {"0.5 eV": 45, "0.75 eV": 33, "1 eV": 20, "1.25 eV": 15, "1.5 eV": 16, "2 eV": 17, "3 eV": 12, "5 eV": 7.5}, "plasmonic_quality_−ε1/ε2_at_633_nm": 0.13, "colour_CIELAB": {"L*": 77, "a*": 1, "b*": 6, "C*": 6}, "sunlight_absorbed_by_an_opaque_piece_percent": 42, "daylight_through_a_10_nm_film_percent": 31, "width_of_hyperbolic_range_eV": 0.0, "absorption_of_a_small_sphere_in_water_um2_per_um3": {"400 to 700 nm": 19, "700 to 1350 nm": 7.5}, "mean_interband_ε2_from_800_to_2500_nm": 24}, "structure": {"cell": {"a": 4.662, "b": 4.652, "c": 10.811, "beta": 90.6}, "sites": [["La", "2e", 0.2418, 0.25, 0.2464], ["Pd", "2e", 0.2505, 0.25, 0.6219], ["Au", "2e", 0.7748, 0.25, 0.0004], ["Sn", "2e", 0.2724, 0.25, 0.8615], ["Sn", "2e", 0.7483, 0.25, 0.5002]], "relaxed_in": "r²SCAN", "starting_structure": "a calculated one from the Open Quantum Materials Database"}, "ground_state": {"method": "r²SCAN", "program": "dft", "energy_above_hull_meV_per_atom": 0, "magnetic_order": "none"}, "notes_on_the_results": {"notes": ["The free electrons' plasma energy is 4.92 eV (5.4 along b, 5.3 along a and 4.0 along c). The plasmon is given for light polarised in the direction in which the crystal conducts best. That polarisation's ε₁ first rises through zero at 1.49 eV, but with an ε₂ of 18 that is too damped to count as a plasmon. The lowest zero that is sharp, or has little loss, is the plasmon at 11.78 eV.", "For light polarised in the direction in which the crystal conducts best, the ε₂ of the transitions between bands is already over 1 at 0.3 eV, the lowest energy that is looked at, so no onset is given. A clear window, in which it stays under 1 just above the plasmon, is looked for only where the plasmon lies under 5 eV.", "At 633 nm, by axis, ε is −3.8 + 20i nearly perpendicular to the bc plane, −3.3 + 21i along b and 0.32 + 12i at 4° from c. Depending on the polarisation, the reflectance runs from 45 to 58%, a contrast of 13 points.", "The absorption of a small sphere of it in water has no strong, clear peak between 0.5 and 5 eV, but rises to 65 μm² per μm³ by 5 eV. The sphere's plasmon needs ε₁ near −3.5 and a small ε₂.", "From 1.89 eV to 3.44 eV, ε₁ is negative for one polarisation and positive for another, and that is the widest of several such stretches. But to count as hyperbolic it has to be larger in size than ε₂ in both, and no such range is 0.05 eV wide. Within that stretch it comes nearest at 2.36 eV, where ε is −3.8 + 12i along b and 2.8 + 12i along c."]}, "run_times": {"this_property": ["r²SCAN single point with independent-particle optics (10 atoms, 252 k-points, 126-point k-mesh for the optics, 178 bands, k·p interpolation between the k-points): 2.5 min on 4 vCPUs (Intel Xeon)."]}}